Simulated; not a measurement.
{"formula": "RaMnCl5", "space_group": "Cc", "property": "magnetic ground state among collinear orders", "method": {"name": "r²SCAN+U+rVV10 (U = 1.7 eV on Mn)", "program": "dft", "known_error": "On oxides and halides with a U in our tests, it told rightly whether a magnet has a net moment or is an antiferromagnet in 158 of 184, missed measured ordered moments by 0.3 μB on average, and gave an order to 10 of 11 that really have none."}, "notes": ["The moments are spins alone, and a site's is that within a sphere whose radius is about 0.4 of its atom's shortest bond.", "A label such as Cl1 counts that element's sites, in the structure's order.", "The values with spin–orbit coupling rest on a further run, with no atom moved and the spins started along c. All the others leave it out.", "Nearly all the compounds of Ra from which the hull is built are copies of like elements' compounds, so a missing competing phase is likelier than usual.", "In our tests on five chlorides and bromides, the gap in r²SCAN with a U was up to 1.5 eV too narrow."], "caution": "Some of these results are doubtful; see the notes after them.", "structure": {"cell": {"a": 10.996, "b": 6.549, "c": 11.222, "beta": 117.66}, "sites": [["Ra", "4a", 0, 0.0226, 0], ["Mn", "4a", -0.0007, 0.4976, 0.2621], ["Cl", "4a", 0.1319, 0.2105, 0.3047], ["Cl", "4a", 0.1883, 0.3008, 0.8541], ["Cl", "4a", 0.3126, 0.1992, 0.639], ["Cl", "4a", 0.3689, 0.2888, 0.1927], ["Cl", "4a", 0.4952, 0.0249, 0.9869]], "relaxed_in": "r²SCAN+U+rVV10 (U = 1.7 eV on Mn)", "starting_structure": "a guess, made by putting other elements into another crystal's structure, with its cell estimated from like compounds, by learned potentials and a fit to DFT's volumes"}, "values": {"magnetic_order": "antiferromagnetic", "kind_of_order_is_decided_in_this_method": true, "net_moment_μB_per_formula_unit": 0.0, "site_moments_μB": {"Mn": [3.72, -3.72], "Cl1": [0.04, -0.04], "Cl2": [0.04, -0.04], "Cl3": [0.04, -0.04], "Cl4": [0.04, -0.04], "Cl5": [0.04, -0.04]}, "with_spin_orbit": {"sizes_of_spin_moments_μB": {"Mn": 3.71}}, "without_it_on_the_same_k_points": {"sizes_of_spin_moments_μB": {"Mn": 3.72}}, "list_of_orders": [{"order": "the ground state's order (spins opposed in all of the Mn–Mn pairs at 5.61 Å and all at 6.40 Å)", "energy_meV_per_magnetic_atom": -18.7}, {"order": "spins opposed in all of the Mn–Mn pairs at 5.61 Å and none at 6.40 Å", "energy_meV_per_magnetic_atom": -17.8}, {"order": "spins opposed in all of the Mn–Mn pairs at 5.61 Å and half at 6.40 Å", "energy_meV_per_magnetic_atom": -17.8}, {"order": "spins opposed in half of the Mn–Mn pairs at 5.61 Å and none at 6.40 Å", "energy_meV_per_magnetic_atom": -8.9}, {"order": "parallel spins", "energy_meV_per_magnetic_atom": 0}]}, "ground_state": {"method": "r²SCAN+U+rVV10", "program": "dft", "energy_above_hull_meV_per_atom": 0}, "notes_on_the_results": {"notes": ["By their coarse meshes of k-points, the list's energies can be several meV off.", "Spins are opposed in all of the Mn–Mn pairs at 5.61 Å and in all at 6.40 Å. The spins form alternating (1 0 −1) layers, 4.8 Å apart.", "This is the lowest state found from ten collinear starts. The list's distances and energies, per Mn, are from rougher runs with fewer k-points, on the structure relaxed from parallel spins. With the full k-points, and relaxed only where that promised a gain, this state lies 18.5 meV per Mn below parallel spins. Relaxing this order promised next to no gain, so its structure is the one to which the parallel start relaxed. The list leaves out further states, from −8.8 up.", "The electrons with a U may settle in several states, and this is the lowest that a search found in this cell."]}}